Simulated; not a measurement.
{"material": "amorphous Ga₀.₈Sc₀.₂O₁.₅ on 4H-SiC", "family": "amorphous insulators on GaN and silicon carbide", "design": {"channel": "4H-SiC", "host": "Ga", "guest": "Sc", "share": 0.2, "nitrogen": 0}, "what": "one periodic stack of amorphous Ga₀.₈Sc₀.₂O₁.₅ and 4H-SiC(0001), with two interfaces", "formula": "Ga35Sc9C120H24O78Si120", "method": "Quenched from the melt with the learned potential PET-MAD, and partly relaxed in r²SCAN with the channel's inner planes held. The barriers use this stack's line-up, HSE06 edges for the channel, and dielectric-dependent PBE0 edges for the vibrating glass. The channel is two mirrored halves, whose backs are capped with hydrogen and face each other across a gap.", "check_against_measurements": {"summary": "Barriers for holes were compared with 18 photoemission values from three groups, mostly of simple oxides on GaN. A change of insulator within one group's values was 0.63 eV off, against 1.03 eV for predicting no change, but among the metal oxides alone it was hardly better than predicting no change. Barriers for electrons failed the same check (1.6 eV off, no better than no change), and oxynitrides, the interface's own dipole and the other properties are unchecked.", "properties": {"barrier for holes": {"bar": "missed, with an error in a change of 0.63 eV, where 0.5 was allowed and predicting no change gives 1.03", "least_change_taken_as_resolved": "0.65 eV"}}, "failed": {"barrier for electrons": "an error in a change of 1.63 eV, against a bar of 0.50 and 1.60 for predicting no change"}}, "known_limit": "Against 12 measured cases on GaN and SiC, ten of this method's conduction edges were within about 0.8 eV, as often high as low. MgO's was about 3 eV too low, and that of an oxide of Al and Ti 1.5 eV too high. So a change in the barrier for electrons between insulators was no better than predicting none.", "caveats": ["By our own rule, a cell is partly crystallised if its cations' strongest Bragg peak is over half a perfect crystal's. Glassy ones have 0.15 to 0.4 of it, and some lie between.", "The hybrid's gaps of these glasses can miss those of real films by about 2 eV either way. Silica's is 9.9 eV against a measured 8.9 (Afanas'ev and Stesmans, 2000), and MgO's barriers on GaN are 2.3 eV for holes and 0.1 for electrons, against a measured 1.2 and 2.8 (Supardan and colleagues, 2019)."], "quench_ps": 13.8, "partly_crystallised": false, "strongest_bragg_peak_of_the_cations": 0.247, "barriers_ev": {"electrons": -0.606, "holes": 2.617}, "r2scan_gap_at_one_k_point_ev": 1.894, "largest_force_left_ev_angstrom": 0.069, "structure_from_learned_potential": {"lattice_angstrom": [[9.228, 5.328, 0.0], [-9.228, 5.328, 0.0], [0.0, 0.0, 45.151]], "sites_fractional": [["Si", 0.9986, 0.4996, 0.6068], ["Si", 0.1644, 0.834, 0.6065], ["Si", 0.9987, 0.9985, 0.6083], ["Si", 0.164, 0.335, 0.6084], ["Si", 0.3331, 0.6691, 0.6084], ["Si", 0.3348, 0.1693, 0.6068], ["Si", 0.5006, 0.5011, 0.6068], ["Si", 0.6644, 0.8301, 0.6086], ["Si", 0.5025, 0.0029, 0.6065], ["Si", 0.667, 0.3352, 0.6056], ["Si", 0.8329, 0.6679, 0.6055], ["Si", 0.8352, 0.17, 0.6072], ["C", 0.1657, 0.6672, 0.5936], ["C", 0.3334, 0.0009, 0.5932], ["C", 0.1662, 0.1676, 0.5943], ["C", 0.3331, 0.5013, 0.5941], ["C", 0.5002, 0.8346, 0.5937], ["C", 0.4999, 0.3346, 0.5926], ["C", 0.666, 0.6668, 0.5927], ["C", 0.8319, 0.0002, 0.5945], ["C", 0.6683, 0.1686, 0.5927], ["C", 0.8334, 0.5013, 0.5925], ["C", 0.9993, 0.8341, 0.5924], ["C", 0.9997, 0.3345, 0.5927], ["Si", 0.1666, 0.6666, 0.5516], ["Si", 0.3332, 0.0, 0.5513], ["Si", 0.1663, 0.1669, 0.552], ["Si", 0.3331, 0.5002, 0.5519], ["Si", 0.5001, 0.8333, 0.5517], ["Si", 0.4997, 0.3336, 0.551], ["Si", 0.6663, 0.6669, 0.5512], ["Si", 0.8329, 0.9999, 0.5521], ["Si", 0.6672, 0.1668, 0.5511], ["Si", 0.8335, 0.5002, 0.5509], ["Si", 0.9999, 0.8336, 0.5511], ["Si", 0.0, 0.3334, 0.5513], ["C", 0.1667, 0.5, 0.5374], ["C", 0.3333, 0.8333, 0.5374], ["C", 0.1667, 1.0, 0.5374], ["C", 0.3333, 0.3333, 0.5374], ["C", 0.5, 0.6667, 0.5374], ["C", 0.5, 0.1667, 0.5374], ["C", 0.6667, 0.5, 0.5374], ["C", 0.8333, 0.8333, 0.5374], ["C", 0.6667, 1.0, 0.5374], ["C", 0.8333, 0.3333, 0.5374], ["C", 0.0, 0.6667, 0.5374], ["C", 0.0, 0.1667, 0.5374], ["Si", 0.1667, 0.5, 0.4954], ["Si", 0.3333, 0.8333, 0.4954], ["Si", 0.1667, 1.0, 0.4954], ["Si", 0.3333, 0.3333, 0.4954], ["Si", 0.5, 0.6667, 0.4954], ["Si", 0.5, 0.1667, 0.4954], ["Si", 0.6667, 0.5, 0.4954], ["Si", 0.8333, 0.8333, 0.4954], ["Si", 0.6667, 1.0, 0.4954], ["Si", 0.8333, 0.3333, 0.4954], ["Si", 0.0, 0.6667, 0.4954], ["Si", 0.0, 0.1667, 0.4954], ["C", 0.1667, 0.6667, 0.4815], ["C", 0.3333, 0.0, 0.4815], ["C", 0.1667, 0.1667, 0.4815], ["C", 0.3333, 0.5, 0.4815], ["C", 0.5, 0.8333, 0.4815], ["C", 0.5, 0.3333, 0.4815], ["C", 0.6667, 0.6667, 0.4815], ["C", 0.8333, 0.0, 0.4815], ["C", 0.6667, 0.1667, 0.4815], ["C", 0.8333, 0.5, 0.4815], ["C", 0.0, 0.8333, 0.4815], ["C", 0.0, 0.3333, 0.4815], ["Si", 0.1667, 0.6667, 0.4396], ["Si", 0.3333, 0.0, 0.4396], ["Si", 0.1667, 0.1667, 0.4396], ["Si", 0.3333, 0.5, 0.4396], ["Si", 0.5, 0.8333, 0.4396], ["Si", 0.5, 0.3333, 0.4396], ["Si", 0.6667, 0.6667, 0.4396], ["Si", 0.8333, 0.0, 0.4396], ["Si", 0.6667, 0.1667, 0.4396], ["Si", 0.8333, 0.5, 0.4396], ["Si", 0.0, 0.8333, 0.4396], ["Si", 0.0, 0.3333, 0.4396], ["C", 1.0, 0.5, 0.4258], ["C", 0.1667, 0.8333, 0.4258], ["C", 0.0, 0.0, 0.4258], ["C", 0.1667, 0.3333, 0.4258], ["C", 0.3333, 0.6667, 0.4258], ["C", 0.3333, 0.1667, 0.4258], ["C", 0.5, 0.5, 0.4258], ["C", 0.6667, 0.8333, 0.4258], ["C", 0.5, 1.0, 0.4258], ["C", 0.6667, 0.3333, 0.4258], ["C", 0.8333, 0.6667, 0.4258], ["C", 0.8333, 0.1667, 0.4258], ["Si", 1.0, 0.5, 0.3839], ["Si", 0.1667, 0.8333, 0.3839], ["Si", 0.0, 0.0, 0.3839], ["Si", 0.1667, 0.3333, 0.3839], ["Si", 0.3333, 0.6667, 0.3839], ["Si", 0.3333, 0.1667, 0.3839], ["Si", 0.5, 0.5, 0.3839], ["Si", 0.6667, 0.8333, 0.3839], ["Si", 0.5, 1.0, 0.3839], ["Si", 0.6667, 0.3333, 0.3839], ["Si", 0.8333, 0.6667, 0.3839], ["Si", 0.8333, 0.1667, 0.3839], ["C", 0.1667, 0.6667, 0.3699], ["C", 0.3333, 0.0, 0.3699], ["C", 0.1667, 0.1667, 0.3699], ["C", 0.3333, 0.5, 0.3699], ["C", 0.5, 0.8333, 0.3699], ["C", 0.5, 0.3333, 0.3699], ["C", 0.6667, 0.6667, 0.3699], ["C", 0.8333, 0.0, 0.3699], ["C", 0.6667, 0.1667, 0.3699], ["C", 0.8333, 0.5, 0.3699], ["C", 0.0, 0.8333, 0.3699], ["C", 0.0, 0.3333, 0.3699], ["H", 0.1667, 0.6667, 0.3462], ["H", 0.3333, 0.0, 0.3462], ["H", 0.1667, 0.1667, 0.3462], ["H", 0.3333, 0.5, 0.3462], ["H", 0.5, 0.8333, 0.3462], ["H", 0.5, 0.3333, 0.3462], ["H", 0.6667, 0.6667, 0.3462], ["H", 0.8333, 0.0, 0.3462], ["H", 0.6667, 0.1667, 0.3462], ["H", 0.8333, 0.5, 0.3462], ["H", 0.0, 0.8333, 0.3462], ["H", 0.0, 0.3333, 0.3462], ["Si", 0.0033, 0.5021, 0.0012], ["Si", 0.1688, 0.8377, 0.0005], ["Si", 0.9992, 0.9998, 0.0], ["Si", 0.1616, 0.3308, 0.9989], ["Si", 0.3353, 0.6712, 0.9987], ["Si", 0.3297, 0.1672, 0.0003], ["Si", 0.4983, 0.4988, 0.9981], ["Si", 0.6687, 0.8372, 0.9995], ["Si", 0.4996, 0.0082, 0.0022], ["Si", 0.6681, 0.339, 0.9983], ["Si", 0.8344, 0.6703, 0.9994], ["Si", 0.8341, 0.1708, 0.9992], ["C", 0.1687, 0.6708, 0.0139], ["C", 0.3313, 0.0024, 0.015], ["C", 0.1644, 0.1676, 0.014], ["C", 0.3315, 0.5007, 0.012], ["C", 0.5019, 0.8378, 0.0132], ["C", 0.4993, 0.3338, 0.0133], ["C", 0.6656, 0.6682, 0.0131], ["C", 0.8341, 0.0034, 0.0136], ["C", 0.6695, 0.1728, 0.0138], ["C", 0.8353, 0.5037, 0.0132], ["C", 0.0011, 0.835, 0.0138], ["C", 0.9992, 0.3344, 0.0142], ["Si", 0.1671, 0.6675, 0.0558], ["Si", 0.3326, 0.0003, 0.0563], ["Si", 0.1663, 0.167, 0.0557], ["Si", 0.333, 0.5, 0.0548], ["Si", 0.5004, 0.8336, 0.0555], ["Si", 0.5001, 0.3335, 0.0552], ["Si", 0.6662, 0.6667, 0.0552], ["Si", 0.8335, 0.0007, 0.0555], ["Si", 0.6677, 0.1684, 0.0556], ["Si", 0.8333, 0.5006, 0.0554], ["Si", 0.0001, 0.8334, 0.0557], ["Si", 0.9997, 0.3331, 0.0558], ["C", 0.1667, 0.5, 0.0696], ["C", 0.3333, 0.8333, 0.0696], ["C", 0.1667, 1.0, 0.0696], ["C", 0.3333, 0.3333, 0.0696], ["C", 0.5, 0.6667, 0.0696], ["C", 0.5, 0.1667, 0.0696], ["C", 0.6667, 0.5, 0.0696], ["C", 0.8333, 0.8333, 0.0696], ["C", 0.6667, 1.0, 0.0696], ["C", 0.8333, 0.3333, 0.0696], ["C", 0.0, 0.6667, 0.0696], ["C", 0.0, 0.1667, 0.0696], ["Si", 0.1667, 0.5, 0.1115], ["Si", 0.3333, 0.8333, 0.1115], ["Si", 0.1667, 1.0, 0.1115], ["Si", 0.3333, 0.3333, 0.1115], ["Si", 0.5, 0.6667, 0.1115], ["Si", 0.5, 0.1667, 0.1115], ["Si", 0.6667, 0.5, 0.1115], ["Si", 0.8333, 0.8333, 0.1115], ["Si", 0.6667, 1.0, 0.1115], ["Si", 0.8333, 0.3333, 0.1115], ["Si", 0.0, 0.6667, 0.1115], ["Si", 0.0, 0.1667, 0.1115], ["C", 0.1667, 0.6667, 0.1255], ["C", 0.3333, 0.0, 0.1255], ["C", 0.1667, 0.1667, 0.1255], ["C", 0.3333, 0.5, 0.1255], ["C", 0.5, 0.8333, 0.1255], ["C", 0.5, 0.3333, 0.1255], ["C", 0.6667, 0.6667, 0.1255], ["C", 0.8333, 0.0, 0.1255], ["C", 0.6667, 0.1667, 0.1255], ["C", 0.8333, 0.5, 0.1255], ["C", 0.0, 0.8333, 0.1255], ["C", 0.0, 0.3333, 0.1255], ["Si", 0.1667, 0.6667, 0.1673], ["Si", 0.3333, 0.0, 0.1673], ["Si", 0.1667, 0.1667, 0.1673], ["Si", 0.3333, 0.5, 0.1673], ["Si", 0.5, 0.8333, 0.1673], ["Si", 0.5, 0.3333, 0.1673], ["Si", 0.6667, 0.6667, 0.1673], ["Si", 0.8333, 0.0, 0.1673], ["Si", 0.6667, 0.1667, 0.1673], ["Si", 0.8333, 0.5, 0.1673], ["Si", 0.0, 0.8333, 0.1673], ["Si", 0.0, 0.3333, 0.1673], ["C", 1.0, 0.5, 0.1811], ["C", 0.1667, 0.8333, 0.1811], ["C", 0.0, 0.0, 0.1811], ["C", 0.1667, 0.3333, 0.1811], ["C", 0.3333, 0.6667, 0.1811], ["C", 0.3333, 0.1667, 0.1811], ["C", 0.5, 0.5, 0.1811], ["C", 0.6667, 0.8333, 0.1811], ["C", 0.5, 1.0, 0.1811], ["C", 0.6667, 0.3333, 0.1811], ["C", 0.8333, 0.6667, 0.1811], ["C", 0.8333, 0.1667, 0.1811], ["Si", 1.0, 0.5, 0.2231], ["Si", 0.1667, 0.8333, 0.2231], ["Si", 0.0, 0.0, 0.2231], ["Si", 0.1667, 0.3333, 0.2231], ["Si", 0.3333, 0.6667, 0.2231], ["Si", 0.3333, 0.1667, 0.2231], ["Si", 0.5, 0.5, 0.2231], ["Si", 0.6667, 0.8333, 0.2231], ["Si", 0.5, 1.0, 0.2231], ["Si", 0.6667, 0.3333, 0.2231], ["Si", 0.8333, 0.6667, 0.2231], ["Si", 0.8333, 0.1667, 0.2231], ["C", 0.1667, 0.6667, 0.237], ["C", 0.3333, 0.0, 0.237], ["C", 0.1667, 0.1667, 0.237], ["C", 0.3333, 0.5, 0.237], ["C", 0.5, 0.8333, 0.237], ["C", 0.5, 0.3333, 0.237], ["C", 0.6667, 0.6667, 0.237], ["C", 0.8333, 0.0, 0.237], ["C", 0.6667, 0.1667, 0.237], ["C", 0.8333, 0.5, 0.237], ["C", 0.0, 0.8333, 0.237], ["C", 0.0, 0.3333, 0.237], ["H", 0.1667, 0.6667, 0.2607], ["H", 0.3333, 0.0, 0.2607], ["H", 0.1667, 0.1667, 0.2607], ["H", 0.3333, 0.5, 0.2607], ["H", 0.5, 0.8333, 0.2607], ["H", 0.5, 0.3333, 0.2607], ["H", 0.6667, 0.6667, 0.2607], ["H", 0.8333, 0.0, 0.2607], ["H", 0.6667, 0.1667, 0.2607], ["H", 0.8333, 0.5, 0.2607], ["H", 0.0, 0.8333, 0.2607], ["H", 0.0, 0.3333, 0.2607], ["Ga", 0.4899, 0.3362, 0.6677], ["O", 0.2477, 0.5773, 0.7986], ["O", 0.2696, 0.0953, 0.9108], ["O", 0.3616, 0.0227, 0.7422], ["Ga", 0.6881, 0.341, 0.7173], ["O", 0.2137, 0.0546, 0.8495], ["O", 0.4246, 0.9376, 0.9162], ["O", 0.8318, 0.1768, 0.9623], ["O", 0.9175, 0.434, 0.9138], ["O", 0.3815, 0.5815, 0.8997], ["Sc", 0.6195, 0.9897, 0.9382], ["Ga", 0.9941, 0.8407, 0.667], ["O", 0.1739, 0.6791, 0.9059], ["O", 0.0108, 0.8279, 0.7432], ["Ga", 0.817, 0.8184, 0.9404], ["O", 0.9607, 0.6778, 0.6914], ["Ga", 0.3691, 0.7464, 0.7745], ["O", 0.1498, 0.3376, 0.644], ["Ga", 0.8423, 0.5131, 0.666], ["O", 0.4956, 0.0294, 0.9664], ["O", 0.9974, 0.1711, 0.6958], ["O", 0.498, 0.1403, 0.8533], ["O", 0.3324, 0.3304, 0.8635], ["Ga", 0.0128, 0.3412, 0.6686], ["O", 0.7893, 0.5015, 0.7418], ["Ga", 0.2289, 0.4157, 0.8827], ["O", 0.6696, 0.3393, 0.6424], ["O", 0.4721, 0.6271, 0.6967], ["O", 0.4104, 0.7727, 0.8566], ["O", 0.6758, 0.3546, 0.9624], ["Ga", 0.1889, 0.8547, 0.7289], ["O", 0.6584, 0.4952, 0.6884], ["Ga", 0.6563, 0.5117, 0.7684], ["O", 0.0011, 0.3529, 0.759], ["Sc", 0.9949, 0.5645, 0.8741], ["Ga", 0.5189, 0.0046, 0.7238], ["O", 0.1329, 0.3046, 0.963], ["O", 0.1579, 0.9794, 0.6935], ["O", 0.5537, 0.7414, 0.7914], ["Ga", 0.3749, 0.7648, 0.8968], ["O", 0.5066, 0.8453, 0.7437], ["O", 0.6549, 0.8089, 0.6441], ["O", 0.3915, 0.2037, 0.8002], ["Ga", 0.5772, 0.6647, 0.8914], ["O", 0.6921, 0.6795, 0.7462], ["O", 0.9845, 0.4897, 0.6433], ["Ga", 0.245, 0.6505, 0.8354], ["O", 0.5742, 0.3295, 0.9055], ["O", 0.8112, 0.8215, 0.6937], ["O", 0.199, 0.6984, 0.7483], ["Ga", 0.328, 0.6729, 0.6833], ["O", 0.1817, 0.8409, 0.9628], ["Ga", 0.6336, 0.6663, 0.6705], ["O", 0.3327, 0.6847, 0.9627], ["O", 0.1719, 0.1402, 0.7468], ["Ga", 0.3365, 0.0146, 0.9408], ["O", 0.8335, 0.6776, 0.9633], ["Ga", 0.3539, 0.1803, 0.7601], ["Sc", 0.5815, 0.8445, 0.8297], ["Ga", 0.1227, 0.5103, 0.7343], ["O", 0.0877, 0.284, 0.9086], ["O", 0.1376, 0.4859, 0.8584], ["O", 0.1619, 0.8459, 0.643], ["O", 0.3355, 0.3118, 0.6949], ["Ga", 0.6756, 0.1677, 0.6664], ["O", 0.2795, 0.4785, 0.7477], ["Ga", 0.8476, 0.689, 0.7227], ["O", 0.4166, 0.8815, 0.8046], ["O", 0.5112, 0.4978, 0.6434], ["O", 0.7402, 0.026, 0.8505], ["O", 0.8218, 0.0089, 0.748], ["Ga", 0.9813, 0.3319, 0.9387], ["O", 0.6657, 0.1862, 0.7409], ["Ga", 0.8207, 0.002, 0.7028], ["O", 0.9944, 0.9835, 0.644], ["Sc", 0.0159, 0.9612, 0.7756], ["O", 0.9061, 0.9698, 0.9109], ["O", 0.0268, 0.5028, 0.9647], ["O", 0.7374, 0.1391, 0.9069], ["Sc", 0.0433, 0.8551, 0.8377], ["O", 0.9914, 0.9846, 0.9637], ["Ga", 0.1685, 0.6709, 0.9459], ["O", 0.8272, 0.3485, 0.6887], ["Ga", 0.6596, 0.8262, 0.7587], ["O", 0.5106, 0.0224, 0.6429], ["Ga", 0.7833, 0.0073, 0.8885], ["O", 0.3362, 0.8487, 0.6974], ["O", 0.6694, 0.5026, 0.807], ["O", 0.3527, 0.1765, 0.6434], ["Ga", 0.6289, 0.4698, 0.9392], ["O", 0.1438, 0.7423, 0.8427], ["Sc", 0.332, 0.996, 0.6676], ["O", 0.8367, 0.6667, 0.6423], ["O", 0.607, 0.8476, 0.9037], ["Ga", 0.7362, 0.3105, 0.8989], ["Ga", 0.814, 0.1861, 0.7626], ["O", 0.6244, 0.6979, 0.8518], ["O", 0.6635, 0.0243, 0.6943], ["Ga", 0.1585, 0.151, 0.7053], ["Ga", 0.4004, 0.1987, 0.8806], ["O", 0.1562, 0.9376, 0.7973], ["O", 0.489, 0.3744, 0.7469], ["O", 0.3062, 0.1471, 0.9643], ["O", 0.6995, 0.642, 0.916], ["O", 0.8367, 0.186, 0.6441], ["Sc", 0.7031, 0.1926, 0.8382], ["O", 0.3321, 0.6792, 0.6438], ["O", 0.7437, 0.1574, 0.7989], ["O", 0.6801, 0.8524, 0.9627], ["O", 0.5298, 0.1922, 0.6905], ["O", 0.8123, 0.3714, 0.8604], ["Ga", 0.265, 0.2242, 0.8279], ["Ga", 0.4079, 0.4638, 0.722], ["Sc", 0.3481, 0.0097, 0.8205], ["O", 0.1332, 0.2347, 0.804], ["O", 0.4982, 0.4902, 0.9623], ["O", 0.8865, 0.6741, 0.859], ["Ga", 0.75, 0.6575, 0.8311], ["Ga", 0.1677, 0.3905, 0.7829], ["O", 0.1462, 0.5066, 0.6944], ["Sc", 0.1235, 0.1383, 0.9334], ["O", 0.8767, 0.8363, 0.8098]]}, "structure_after_r2scan": {"lattice_angstrom": [[9.228, 5.328, 0.0], [-9.228, 5.328, 0.0], [0.0, 0.0, 45.151]], "sites_fractional": [["Si", 0.9993, 0.4982, 0.6065], ["Si", 0.1647, 0.8321, 0.6062], ["Si", 0.9992, 0.9969, 0.6084], ["Si", 0.1647, 0.3336, 0.6084], ["Si", 0.3336, 0.6679, 0.6083], ["Si", 0.3351, 0.1675, 0.6068], ["Si", 0.5008, 0.4994, 0.6067], ["Si", 0.6649, 0.8285, 0.6085], ["Si", 0.5032, 0.0011, 0.6063], ["Si", 0.6672, 0.3337, 0.6055], ["Si", 0.833, 0.6661, 0.6053], ["Si", 0.8356, 0.1681, 0.607], ["C", 0.1662, 0.6658, 0.5936], ["C", 0.3339, 0.9994, 0.5933], ["C", 0.1666, 0.1663, 0.5945], ["C", 0.3335, 0.5001, 0.5943], ["C", 0.5009, 0.8333, 0.5937], ["C", 0.5001, 0.333, 0.5927], ["C", 0.6663, 0.6653, 0.5927], ["C", 0.8325, 0.9987, 0.5946], ["C", 0.6686, 0.1674, 0.5928], ["C", 0.8337, 0.4998, 0.5925], ["C", 0.9994, 0.8326, 0.5925], ["C", 0.0003, 0.3331, 0.5927], ["Si", 0.1666, 0.6663, 0.5515], ["Si", 0.3332, 0.9997, 0.5513], ["Si", 0.1664, 0.1666, 0.5519], ["Si", 0.3332, 0.5, 0.5519], ["Si", 0.5003, 0.8332, 0.5517], ["Si", 0.4997, 0.3333, 0.551], ["Si", 0.6664, 0.6666, 0.5511], ["Si", 0.833, 0.9996, 0.552], ["Si", 0.6672, 0.1666, 0.551], ["Si", 0.8335, 0.4999, 0.5509], ["Si", 0.9998, 0.8334, 0.551], ["Si", 0.0002, 0.3332, 0.5512], ["C", 0.1667, 0.5, 0.5374], ["C", 0.3333, 0.8333, 0.5374], ["C", 0.1667, 1.0, 0.5374], ["C", 0.3333, 0.3333, 0.5374], ["C", 0.5, 0.6667, 0.5374], ["C", 0.5, 0.1667, 0.5374], ["C", 0.6667, 0.5, 0.5374], ["C", 0.8333, 0.8333, 0.5374], ["C", 0.6667, 1.0, 0.5374], ["C", 0.8333, 0.3333, 0.5374], ["C", 0.0, 0.6667, 0.5374], ["C", 0.0, 0.1667, 0.5374], ["Si", 0.1667, 0.5, 0.4954], ["Si", 0.3333, 0.8333, 0.4954], ["Si", 0.1667, 1.0, 0.4954], ["Si", 0.3333, 0.3333, 0.4954], ["Si", 0.5, 0.6667, 0.4954], ["Si", 0.5, 0.1667, 0.4954], ["Si", 0.6667, 0.5, 0.4954], ["Si", 0.8333, 0.8333, 0.4954], ["Si", 0.6667, 1.0, 0.4954], ["Si", 0.8333, 0.3333, 0.4954], ["Si", 0.0, 0.6667, 0.4954], ["Si", 0.0, 0.1667, 0.4954], ["C", 0.1667, 0.6667, 0.4815], ["C", 0.3333, 0.0, 0.4815], ["C", 0.1667, 0.1667, 0.4815], ["C", 0.3333, 0.5, 0.4815], ["C", 0.5, 0.8333, 0.4815], ["C", 0.5, 0.3333, 0.4815], ["C", 0.6667, 0.6667, 0.4815], ["C", 0.8333, 0.0, 0.4815], ["C", 0.6667, 0.1667, 0.4815], ["C", 0.8333, 0.5, 0.4815], ["C", 0.0, 0.8333, 0.4815], ["C", 0.0, 0.3333, 0.4815], ["Si", 0.1667, 0.6667, 0.4396], ["Si", 0.3333, 0.0, 0.4396], ["Si", 0.1667, 0.1667, 0.4396], ["Si", 0.3333, 0.5, 0.4396], ["Si", 0.5, 0.8333, 0.4396], ["Si", 0.5, 0.3333, 0.4396], ["Si", 0.6667, 0.6667, 0.4396], ["Si", 0.8333, 0.0, 0.4396], ["Si", 0.6667, 0.1667, 0.4396], ["Si", 0.8333, 0.5, 0.4396], ["Si", 0.0, 0.8333, 0.4396], ["Si", 0.0, 0.3333, 0.4396], ["C", 1.0, 0.5, 0.4258], ["C", 0.1667, 0.8333, 0.4258], ["C", 0.0, 0.0, 0.4258], ["C", 0.1667, 0.3333, 0.4258], ["C", 0.3333, 0.6667, 0.4258], ["C", 0.3333, 0.1667, 0.4258], ["C", 0.5, 0.5, 0.4258], ["C", 0.6667, 0.8333, 0.4258], ["C", 0.5, 1.0, 0.4258], ["C", 0.6667, 0.3333, 0.4258], ["C", 0.8333, 0.6667, 0.4258], ["C", 0.8333, 0.1667, 0.4258], ["Si", 1.0, 0.5, 0.3839], ["Si", 0.1667, 0.8333, 0.3839], ["Si", 0.0, 0.0, 0.3839], ["Si", 0.1667, 0.3333, 0.3839], ["Si", 0.3333, 0.6667, 0.3839], ["Si", 0.3333, 0.1667, 0.3839], ["Si", 0.5, 0.5, 0.3839], ["Si", 0.6667, 0.8333, 0.3839], ["Si", 0.5, 1.0, 0.3839], ["Si", 0.6667, 0.3333, 0.3839], ["Si", 0.8333, 0.6667, 0.3839], ["Si", 0.8333, 0.1667, 0.3839], ["C", 0.1667, 0.6667, 0.3699], ["C", 0.3333, 0.0, 0.3699], ["C", 0.1667, 0.1667, 0.3699], ["C", 0.3333, 0.5, 0.3699], ["C", 0.5, 0.8333, 0.3699], ["C", 0.5, 0.3333, 0.3699], ["C", 0.6667, 0.6667, 0.3699], ["C", 0.8333, 0.0, 0.3699], ["C", 0.6667, 0.1667, 0.3699], ["C", 0.8333, 0.5, 0.3699], ["C", 0.0, 0.8333, 0.3699], ["C", 0.0, 0.3333, 0.3699], ["H", 0.1667, 0.6667, 0.3462], ["H", 0.3333, 0.0, 0.3462], ["H", 0.1667, 0.1667, 0.3462], ["H", 0.3333, 0.5, 0.3462], ["H", 0.5, 0.8333, 0.3462], ["H", 0.5, 0.3333, 0.3462], ["H", 0.6667, 0.6667, 0.3462], ["H", 0.8333, 0.0, 0.3462], ["H", 0.6667, 0.1667, 0.3462], ["H", 0.8333, 0.5, 0.3462], ["H", 0.0, 0.8333, 0.3462], ["H", 0.0, 0.3333, 0.3462], ["Si", 0.0023, 0.4994, 0.0013], ["Si", 0.1673, 0.8343, 0.0006], ["Si", 0.9982, 0.9971, 0.0003], ["Si", 0.1614, 0.3287, 0.9993], ["Si", 0.3348, 0.6686, 0.9989], ["Si", 0.3292, 0.1645, 0.0004], ["Si", 0.4975, 0.496, 0.9983], ["Si", 0.668, 0.8337, 0.9999], ["Si", 0.4989, 0.0054, 0.002], ["Si", 0.6672, 0.336, 0.9987], ["Si", 0.8341, 0.6677, 0.9997], ["Si", 0.8328, 0.1676, 0.9994], ["C", 0.1679, 0.6681, 0.0139], ["C", 0.3308, 0.9998, 0.0149], ["C", 0.1642, 0.1655, 0.014], ["C", 0.3314, 0.4988, 0.0121], ["C", 0.5013, 0.8356, 0.0131], ["C", 0.4985, 0.3313, 0.0134], ["C", 0.6649, 0.6653, 0.0132], ["C", 0.8332, 0.0007, 0.0136], ["C", 0.6683, 0.1699, 0.0138], ["C", 0.8349, 0.5012, 0.0133], ["C", 0.0006, 0.8328, 0.014], ["C", 0.9984, 0.332, 0.0142], ["Si", 0.1669, 0.667, 0.0558], ["Si", 0.3325, 0.9999, 0.0562], ["Si", 0.1662, 0.1666, 0.0557], ["Si", 0.3329, 0.4995, 0.0548], ["Si", 0.5004, 0.8334, 0.0555], ["Si", 0.4997, 0.3329, 0.0553], ["Si", 0.6661, 0.6662, 0.0552], ["Si", 0.8333, 0.0003, 0.0555], ["Si", 0.6675, 0.1678, 0.0556], ["Si", 0.8334, 0.5001, 0.0554], ["Si", 0.0002, 0.8331, 0.0558], ["Si", 0.9994, 0.3326, 0.0558], ["C", 0.1667, 0.5, 0.0696], ["C", 0.3333, 0.8333, 0.0696], ["C", 0.1667, 1.0, 0.0696], ["C", 0.3333, 0.3333, 0.0696], ["C", 0.5, 0.6667, 0.0696], ["C", 0.5, 0.1667, 0.0696], ["C", 0.6667, 0.5, 0.0696], ["C", 0.8333, 0.8333, 0.0696], ["C", 0.6667, 1.0, 0.0696], ["C", 0.8333, 0.3333, 0.0696], ["C", 0.0, 0.6667, 0.0696], ["C", 0.0, 0.1667, 0.0696], ["Si", 0.1667, 0.5, 0.1115], ["Si", 0.3333, 0.8333, 0.1115], ["Si", 0.1667, 1.0, 0.1115], ["Si", 0.3333, 0.3333, 0.1115], ["Si", 0.5, 0.6667, 0.1115], ["Si", 0.5, 0.1667, 0.1115], ["Si", 0.6667, 0.5, 0.1115], ["Si", 0.8333, 0.8333, 0.1115], ["Si", 0.6667, 1.0, 0.1115], ["Si", 0.8333, 0.3333, 0.1115], ["Si", 0.0, 0.6667, 0.1115], ["Si", 0.0, 0.1667, 0.1115], ["C", 0.1667, 0.6667, 0.1255], ["C", 0.3333, 0.0, 0.1255], ["C", 0.1667, 0.1667, 0.1255], ["C", 0.3333, 0.5, 0.1255], ["C", 0.5, 0.8333, 0.1255], ["C", 0.5, 0.3333, 0.1255], ["C", 0.6667, 0.6667, 0.1255], ["C", 0.8333, 0.0, 0.1255], ["C", 0.6667, 0.1667, 0.1255], ["C", 0.8333, 0.5, 0.1255], ["C", 0.0, 0.8333, 0.1255], ["C", 0.0, 0.3333, 0.1255], ["Si", 0.1667, 0.6667, 0.1673], ["Si", 0.3333, 0.0, 0.1673], ["Si", 0.1667, 0.1667, 0.1673], ["Si", 0.3333, 0.5, 0.1673], ["Si", 0.5, 0.8333, 0.1673], ["Si", 0.5, 0.3333, 0.1673], ["Si", 0.6667, 0.6667, 0.1673], ["Si", 0.8333, 0.0, 0.1673], ["Si", 0.6667, 0.1667, 0.1673], ["Si", 0.8333, 0.5, 0.1673], ["Si", 0.0, 0.8333, 0.1673], ["Si", 0.0, 0.3333, 0.1673], ["C", 1.0, 0.5, 0.1811], ["C", 0.1667, 0.8333, 0.1811], ["C", 0.0, 0.0, 0.1811], ["C", 0.1667, 0.3333, 0.1811], ["C", 0.3333, 0.6667, 0.1811], ["C", 0.3333, 0.1667, 0.1811], ["C", 0.5, 0.5, 0.1811], ["C", 0.6667, 0.8333, 0.1811], ["C", 0.5, 1.0, 0.1811], ["C", 0.6667, 0.3333, 0.1811], ["C", 0.8333, 0.6667, 0.1811], ["C", 0.8333, 0.1667, 0.1811], ["Si", 1.0, 0.5, 0.2231], ["Si", 0.1667, 0.8333, 0.2231], ["Si", 0.0, 0.0, 0.2231], ["Si", 0.1667, 0.3333, 0.2231], ["Si", 0.3333, 0.6667, 0.2231], ["Si", 0.3333, 0.1667, 0.2231], ["Si", 0.5, 0.5, 0.2231], ["Si", 0.6667, 0.8333, 0.2231], ["Si", 0.5, 1.0, 0.2231], ["Si", 0.6667, 0.3333, 0.2231], ["Si", 0.8333, 0.6667, 0.2231], ["Si", 0.8333, 0.1667, 0.2231], ["C", 0.1667, 0.6667, 0.237], ["C", 0.3333, 0.0, 0.237], ["C", 0.1667, 0.1667, 0.237], ["C", 0.3333, 0.5, 0.237], ["C", 0.5, 0.8333, 0.237], ["C", 0.5, 0.3333, 0.237], ["C", 0.6667, 0.6667, 0.237], ["C", 0.8333, 0.0, 0.237], ["C", 0.6667, 0.1667, 0.237], ["C", 0.8333, 0.5, 0.237], ["C", 0.0, 0.8333, 0.237], ["C", 0.0, 0.3333, 0.237], ["H", 0.1667, 0.6667, 0.2607], ["H", 0.3333, 0.0, 0.2607], ["H", 0.1667, 0.1667, 0.2607], ["H", 0.3333, 0.5, 0.2607], ["H", 0.5, 0.8333, 0.2607], ["H", 0.5, 0.3333, 0.2607], ["H", 0.6667, 0.6667, 0.2607], ["H", 0.8333, 0.0, 0.2607], ["H", 0.6667, 0.1667, 0.2607], ["H", 0.8333, 0.5, 0.2607], ["H", 0.0, 0.8333, 0.2607], ["H", 0.0, 0.3333, 0.2607], ["Ga", 0.4938, 0.3322, 0.667], ["O", 0.2535, 0.5627, 0.7984], ["O", 0.2654, 0.0819, 0.9108], ["O", 0.3649, 0.0149, 0.7422], ["Ga", 0.6924, 0.3325, 0.7171], ["O", 0.2145, 0.0385, 0.849], ["O", 0.4137, 0.9175, 0.9168], ["O", 0.8298, 0.1705, 0.9625], ["O", 0.9125, 0.4156, 0.9138], ["O", 0.3753, 0.562, 0.8993], ["Sc", 0.6096, 0.9714, 0.9386], ["Ga", 0.9961, 0.8362, 0.6664], ["O", 0.1682, 0.6598, 0.9059], ["O", 0.0157, 0.8165, 0.7431], ["Ga", 0.8134, 0.8081, 0.9408], ["O", 0.9628, 0.672, 0.6907], ["Ga", 0.374, 0.7364, 0.7748], ["O", 0.1512, 0.3358, 0.6441], ["Ga", 0.8423, 0.5082, 0.6654], ["O", 0.4942, 0.0239, 0.966], ["O", 0.9995, 0.1656, 0.6959], ["O", 0.496, 0.1264, 0.853], ["O", 0.3279, 0.3128, 0.8635], ["Ga", 0.013, 0.339, 0.6678], ["O", 0.7924, 0.4935, 0.7414], ["Ga", 0.2226, 0.3961, 0.8827], ["O", 0.6699, 0.3369, 0.6426], ["O", 0.4744, 0.6218, 0.6963], ["O", 0.4005, 0.7527, 0.8562], ["O", 0.6735, 0.3483, 0.9627], ["Ga", 0.1942, 0.845, 0.7288], ["O", 0.6603, 0.4919, 0.6884], ["Ga", 0.6605, 0.5042, 0.768], ["O", 0.0064, 0.3446, 0.7587], ["Sc", 0.9896, 0.5465, 0.8744], ["Ga", 0.5224, 0.9981, 0.7239], ["O", 0.1326, 0.3012, 0.9633], ["O", 0.1595, 0.9741, 0.6932], ["O", 0.556, 0.7312, 0.7908], ["Ga", 0.3694, 0.7473, 0.8967], ["O", 0.5098, 0.8388, 0.7437], ["O", 0.656, 0.807, 0.6442], ["O", 0.3901, 0.1922, 0.7995], ["Ga", 0.5714, 0.6468, 0.8915], ["O", 0.6982, 0.6732, 0.7463], ["O", 0.9854, 0.4874, 0.6432], ["Ga", 0.2364, 0.6248, 0.8354], ["O", 0.5672, 0.3126, 0.9059], ["O", 0.8137, 0.8159, 0.6936], ["O", 0.2041, 0.6893, 0.7487], ["Ga", 0.3292, 0.6664, 0.683], ["O", 0.1789, 0.8347, 0.9628], ["Ga", 0.6366, 0.6629, 0.6696], ["O", 0.3332, 0.6818, 0.9628], ["O", 0.1736, 0.1307, 0.7465], ["Ga", 0.3335, 0.0053, 0.9412], ["O", 0.8356, 0.6742, 0.9635], ["Ga", 0.3569, 0.174, 0.7592], ["Sc", 0.5753, 0.8256, 0.8302], ["Ga", 0.1282, 0.5023, 0.7343], ["O", 0.0843, 0.2693, 0.9091], ["O", 0.1284, 0.4617, 0.8582], ["O", 0.1621, 0.8422, 0.6429], ["O", 0.339, 0.3047, 0.6947], ["Ga", 0.6764, 0.1612, 0.6662], ["O", 0.2833, 0.4677, 0.7469], ["Ga", 0.851, 0.6815, 0.7221], ["O", 0.4223, 0.8736, 0.8044], ["O", 0.5126, 0.4944, 0.6434], ["O", 0.7318, 0.0076, 0.8504], ["O", 0.8244, 0.0006, 0.7477], ["Ga", 0.9824, 0.3242, 0.9399], ["O", 0.6701, 0.1789, 0.7411], ["Ga", 0.8236, 0.9963, 0.7023], ["O", 0.9954, 0.9805, 0.6442], ["Sc", 0.0184, 0.9482, 0.7756], ["O", 0.8954, 0.9534, 0.9108], ["O", 0.026, 0.4988, 0.9647], ["O", 0.7225, 0.1179, 0.9066], ["Sc", 0.0437, 0.8369, 0.8374], ["O", 0.9901, 0.9815, 0.9638], ["Ga", 0.1685, 0.666, 0.9461], ["O", 0.8299, 0.343, 0.6883], ["Ga", 0.6622, 0.818, 0.7581], ["O", 0.5117, 0.0186, 0.643], ["Ga", 0.7722, 0.9889, 0.8886], ["O", 0.3363, 0.8421, 0.6975], ["O", 0.6727, 0.4925, 0.8066], ["O", 0.3548, 0.172, 0.6435], ["Ga", 0.6202, 0.4555, 0.9394], ["O", 0.1327, 0.714, 0.8417], ["Sc", 0.3321, 0.9904, 0.667], ["O", 0.836, 0.6633, 0.6424], ["O", 0.5952, 0.8281, 0.9034], ["Ga", 0.7299, 0.2931, 0.8996], ["Ga", 0.8193, 0.1783, 0.7623], ["O", 0.6204, 0.6808, 0.8519], ["O", 0.6658, 0.0187, 0.6943], ["Ga", 0.1604, 0.1448, 0.705], ["Ga", 0.3959, 0.1812, 0.8805], ["O", 0.157, 0.9218, 0.7972], ["O", 0.4921, 0.3681, 0.7467], ["O", 0.3049, 0.1417, 0.9643], ["O", 0.6936, 0.6268, 0.9164], ["O", 0.8375, 0.1832, 0.644], ["Sc", 0.7025, 0.1793, 0.838], ["O", 0.3325, 0.678, 0.6438], ["O", 0.7536, 0.1527, 0.7989], ["O", 0.6768, 0.8436, 0.9628], ["O", 0.5338, 0.1875, 0.6908], ["O", 0.8061, 0.3546, 0.8612], ["Ga", 0.2639, 0.2093, 0.8277], ["Ga", 0.4138, 0.4578, 0.7211], ["Sc", 0.3505, 0.9992, 0.8194], ["O", 0.1342, 0.2208, 0.8035], ["O", 0.4951, 0.484, 0.9625], ["O", 0.8837, 0.6606, 0.8596], ["Ga", 0.7496, 0.6447, 0.8314], ["Ga", 0.1722, 0.3767, 0.7819], ["O", 0.1483, 0.501, 0.6944], ["Sc", 0.1255, 0.1322, 0.9347], ["O", 0.8789, 0.8225, 0.8099]]}, "definitions": "The barrier for holes is the channel's valence edge less the insulator's, and that for electrons is the insulator's conduction edge less the channel's. By our own rule, the glass's valence edge passes over one filled level for every 20 anions, which in oxides usually puts it 0.2 to 0.7 eV under the highest, and with nitrogen can put it further. Its conduction edge passes over up to as many empty levels that are spread over fewer than ten atoms.", "run_times": ["r²SCAN and HSE06 on the channel's crystal (8 atoms): 8 s on 16 vCPUs (Intel Xeon).", "melt, quench and vibrations of the glass with PET-MAD, 6 runs (125 atoms): 1,047 to 1,181 s each on 4 vCPUs (Intel Xeon).", "r²SCAN relaxation of the glass in the DFT code, 6 runs (125 atoms): 151 to 430 s each on 16 vCPUs (AMD EPYC, Intel Xeon).", "levels of the glass in the DFT code, once with HSE06 and twice with dielectric-dependent PBE0, 6 runs (125 atoms): 502 to 1,189 s each on 16 vCPUs (AMD EPYC, Intel Xeon).", "melt and quench of the insulator on the channel with PET-MAD, 10 runs (290 atoms): 743 to 1,878 s each on 16 vCPUs (AMD EPYC, Intel Xeon).", "r²SCAN relaxation of the stack in the DFT code, 10 runs (386 atoms): 214 to 629 s each on 16 vCPUs (AMD EPYC, Intel Xeon)."]}